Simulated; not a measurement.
{"formula": "Ta2WTe4Se2", "space_group": "P3m1", "property": "electric field gradients and quadrupole couplings", "method": {"name": "r²SCAN+rVV10", "program": "dft", "known_error": "In our tests on 74 crystals, none a known magnet or with a U, 83 quadrupole couplings lay typically 10% from the measured ones, but small ones can be far off, and in four salts with nearly degenerate d orbitals Fe's Mössbauer splittings were mostly 1.6 to 3 times too large."}, "notes": ["The gradients are for atoms at rest. Vzz is the tensor's principal value of largest size. A coupling is the size of eQVzz/h, for the isotope's tabulated quadrupole moment Q (Stone, IAEA, INDC(NDS)-0833, 2021). A site's number counts its element's sites in the structure's order.", "Spin–orbit coupling is left out, which can move the gradients at and beside Ta, W and Te. In our tests it moved some heavy elements' by next to nothing, and Bi's in Bi₂Se₃ by over half.", "We haven't compared a gradient at W with measurement, so the known error doesn't cover it.", "The gradients are those of the magnetic state, whose order, uneven filling of the orbitals or slight distortion can give a site a gradient or an asymmetry that the structure's symmetry forbids. Where it makes a site's atoms differ, the largest is given. An NQR line leaves out the hyperfine field of that order, which would split it.", "The remaining notes are on the crystal's structure and ground state.", "The magnetic orders were compared without spin–orbit coupling, which is strong on Ta, and can change which is lowest.", "r²SCAN+rVV10 can give a metal moments that are too large, or that the real one lacks, and can choose the wrong order."], "caution": "The crystal's structure or ground state is in some doubt; see the notes after the results.", "values": {"sites": {"Ta1": {"Vzz_1e21_V_per_m2": -19.6, "asymmetry": 0.0, "Vzz_axis": "along c", "isotope": "181Ta", "quadrupole_coupling_size_MHz": 1501, "highest_NQR_line_MHz": 322}, "Ta2": {"Vzz_1e21_V_per_m2": -19.3, "asymmetry": 0.0, "Vzz_axis": "along c", "isotope": "181Ta", "quadrupole_coupling_size_MHz": 1476, "highest_NQR_line_MHz": 316}, "W": {"Vzz_1e21_V_per_m2": -21.6, "asymmetry": 0.0}, "Te1": {"Vzz_1e21_V_per_m2": -9.74, "asymmetry": 0.0}, "Te2": {"Vzz_1e21_V_per_m2": -10.9, "asymmetry": 0.0}, "Te3": {"Vzz_1e21_V_per_m2": -9.86, "asymmetry": 0.0}, "Te4": {"Vzz_1e21_V_per_m2": -11.9, "asymmetry": 0.0}, "Se1": {"Vzz_1e21_V_per_m2": -11.6, "asymmetry": 0.0}, "Se2": {"Vzz_1e21_V_per_m2": -12.4, "asymmetry": 0.0}}}, "structure": {"cell": {"a": 3.54, "c": 21.415}, "sites": [["Ta", "1a", 0, 0, 0], ["Ta", "1b", "1/3", "2/3", 0.3352], ["W", "1a", 0, 0, 0.6524], ["Te", "1a", 0, 0, 0.2478], ["Te", "1a", 0, 0, 0.4229], ["Te", "1b", "1/3", "2/3", 0.0874], ["Te", "1b", "1/3", "2/3", 0.9123], ["Se", "1b", "1/3", "2/3", 0.5782], ["Se", "1b", "1/3", "2/3", 0.7266]], "relaxed_in": "r²SCAN+rVV10", "starting_structure": "a calculated one from the Alexandria database"}, "ground_state": {"method": "r²SCAN+rVV10", "program": "dft", "energy_above_hull_meV_per_atom": 105, "magnetic_order": "ferrimagnetic", "kind_of_order_is_decided_in_this_method": false}, "notes_on_the_results": {"notes": ["By Löwdin's projections, Ta1's d orbitals hold 4.14 electrons, and dxy + dx²−y² − (dxz + dyz)/2 − dz² is −0.11, with z along the axis of Vzz; Ta2's d orbitals hold 4.14 electrons, and dxy + dx²−y² − (dxz + dyz)/2 − dz² is −0.11, with z along the axis of Vzz. These counts move charge from anions to cations, so they compare only between sites with like neighbours, and to about 0.03 electron. A positive imbalance makes Vzz more positive, but uneven p orbitals, which aren't counted, often outweigh it.", "At W, Te1, Te2, Te3, Te4, Se1 and Se2, a coarser mesh of k-points may change the gradient by up to a quarter, or by 0.04 × 10²¹ V/m² where it is small.", "The remaining notes are on the crystal's structure and ground state.", "The magnetic order is undecided, since the lowest states are too close to rank with confidence. Its opposed Ta moments are equal, as in an antiferromagnet, and it counts as ferrimagnetic only because no symmetry relates their sites.", "Spin–orbit coupling takes the ground state's density of states at the Fermi level from 0.28 to 0.53 per eV per atom. So large a change may come from a sharp peak, and is then unreliable.", "Spin–orbit coupling takes the ground state's largest spin moment from 0.39 to 0.24 μB."]}, "run_times": {"this_property": ["r²SCAN+rVV10 single point with electric field gradients, 2 runs (9 atoms, spin-polarised): 1.8 min (2,116 k-points) and 1.9 min (900 k-points) on 16 vCPUs (AMD EPYC).", "r²SCAN+rVV10 single point (9 atoms, 450 k-points, spin-polarised): 62 s on 16 vCPUs (AMD EPYC).", "Together these used 76 vCPU-minutes."]}}